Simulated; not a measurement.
{"formula": "Cr2Pt5Al", "space_group": "Pbam", "property": "electric field gradients and quadrupole couplings", "method": {"name": "r²SCAN", "program": "dft", "known_error": "These runs use the DFT code's usual PAW data, as the ground state did."}, "notes": ["The gradients are for atoms at rest. Vzz is the tensor's principal value of largest size. A coupling is the size of eQVzz/h, for the isotope's tabulated quadrupole moment Q (Stone, IAEA, INDC(NDS)-0833, 2021). A site's number counts its element's sites in the structure's order.", "Spin–orbit coupling is left out, which can move the gradients at and beside Pt. In our tests it moved some heavy elements' by next to nothing, and Bi's in Bi₂Se₃ by over half.", "The gradients are those of the magnetic state, whose order, uneven filling of the orbitals or slight distortion can give a site a gradient or an asymmetry that the structure's symmetry forbids. Where it makes a site's atoms differ, the largest is given. An NQR line leaves out the hyperfine field of that order, which would split it.", "The remaining notes are on the crystal's structure and ground state.", "r²SCAN puts the magnetic metals Cr, Fe and Co too low in energy beside many of their compounds, so one that has been made can seem unstable, most of all where that element is among its competing phases.", "r²SCAN can give a metal moments that are too large, or that the real one lacks, and can choose the wrong order."], "caution": "Some of these results are doubtful; see the notes after them.", "values": {"sites": {"Cr": {"Vzz_1e21_V_per_m2": 0.43, "asymmetry": 0.05, "isotope": "53Cr", "quadrupole_coupling_size_MHz": 1.55, "highest_NQR_line_MHz": 0.773}, "Pt1": {"Vzz_1e21_V_per_m2": 13.3, "asymmetry": 0.16, "Vzz_axis": "at 48° to its shortest bond (to Cr)"}, "Pt2": {"Vzz_1e21_V_per_m2": 9.52, "asymmetry": 0.24, "Vzz_axis": "at 50° to its shortest bond (to Al)"}, "Pt3": {"Vzz_1e21_V_per_m2": -6.26, "asymmetry": 0.37, "Vzz_axis": "at 63° to its shortest bond (to Al)"}, "Al": {"Vzz_1e21_V_per_m2": 1.41, "asymmetry": 0.11, "isotope": "27Al", "quadrupole_coupling_size_MHz": 5.0, "highest_NQR_line_MHz": 1.5}}}, "structure": {"cell": {"a": 5.447, "b": 10.826, "c": 3.984}, "sites": [["Cr", "4g", 0.2067, 0.1351, 0], ["Pt", "2b", 0, 0, 0.5], ["Pt", "4g", 0.2102, 0.3886, 0], ["Pt", "4h", 0.0443, 0.7416, 0.5], ["Al", "2d", 0, 0.5, 0.5]], "relaxed_in": "r²SCAN", "starting_structure": "a calculated one from the Alexandria database"}, "ground_state": {"method": "r²SCAN", "program": "dft", "energy_above_hull_meV_per_atom": 25, "magnetic_order": "ferromagnetic"}, "notes_on_the_results": {"notes": ["By Löwdin's projections in the DFT code, Pt1's d orbitals hold 9.02 electrons, and dxy + dx²−y² − (dxz + dyz)/2 − dz² is −0.03, with z along the axis of Vzz; Pt2's d orbitals hold 9.03 electrons, and dxy + dx²−y² − (dxz + dyz)/2 − dz² is −0.02, with z along the axis of Vzz; Pt3's d orbitals hold 9.02 electrons, and dxy + dx²−y² − (dxz + dyz)/2 − dz² is +0.04, with z along the axis of Vzz. These counts move charge from anions to cations, so they compare only between sites with like neighbours, and to about 0.03 electron. A positive imbalance makes Vzz more positive, but uneven p orbitals, which aren't counted, often outweigh it.", "The gradient at Pt1, Pt2 and Pt3 is what is left of large parts that cancel.", "At Cr and Al, a coarser mesh of k-points may change the gradient by up to a quarter, or by 0.04 × 10²¹ V/m² where it is small.", "We haven't compared a gradient at Pt1, Pt2 and Pt3 with measurement, so the known error doesn't cover it."]}, "run_times": {"this_property": ["r²SCAN single point with electric field gradients (16 atoms, 800 k-points, spin-polarised): 84 s on 16 vCPUs (Intel Xeon).", "r²SCAN single point with electric field gradients on a coarser k-mesh as a check (16 atoms, 378 k-points, spin-polarised): 1.8 min on 16 vCPUs (Intel Xeon).", "r²SCAN single point (16 atoms, 378 k-points, spin-polarised): 60 s on 16 vCPUs (Intel Xeon).", "Together these used 67 vCPU-minutes."]}}